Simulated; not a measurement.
{"molecule": "V(iPr)Cl3", "what": "How trichloro(isopropyl)vanadium ionises, takes up an electron and breaks into ions, in the gas", "formula": "C3H7Cl3V", "ligands": {"iPr": "isopropyl"}, "about": "Each species is calculated as one molecule in vacuum, in its lowest form found. Molecules are chosen to fill series, and some have never been made.", "series": ["The ions of M(iPr)Cl3, in the gas", "The ions of VCl3X, in the gas", "Ions by the loss of iPr from M(iPr)Cl3, in the gas", "Ions by the loss of X from VCl3X, in the gas", "Ions by the loss of Cl from M(iPr)Cl3, in the gas", "Ions by the loss of Cl from VCl3X, in the gas"], "method": {"program": "PySCF 2.15.1, with density fitting. Our own code converges most of its orbitals, by direct minimisation, moves the atoms, and does some of its sums in a faster order.", "structures": "Relaxed in ωB97X-D3(BJ) and def2-TZVP (def2-SVP on C and H past 12 atoms), with core potentials beyond Kr, and with diffuse s and p functions for an anion. Differences of its forces gave the harmonic vibrations. Hirshfeld's charges and spins rest on spherical, spin-restricted Hartree–Fock atoms in their ground configurations, with fractional fillings.", "search": "A neutral's shapes, conformers and spins were searched with the learned potential OrbMol-v2, and then with DFT. Each ion was relaxed in its likely spins, first in def2-SVP, from the neutral's structure, from forms that the potential proposed and, with up to 8 atoms, from stretched and bent ones. It's the lowest form that any start reached, even if its bonds changed. Other isomers weren't searched for, and may lie lower.", "energies": "Differences of single points on those structures, with all electrons and scalar relativity (X2C), in x2c-TZVPPall with diffuse s, p and d functions (on H, x2c-TZVPall with a diffuse s). Each electronic state is the lowest found in ωB97X-D3(BJ), and the other methods start from it. Open shells are unrestricted, and so is a singlet where that was found to lower it. The main method is ωB97M-V, whose VV10 term is added after convergence, and B2GP-PLYP is a double hybrid. Each species has the spin that is lowest in ωB97M-V, unless all three other functionals put another lower. PBE0, and r²SCAN more so, tend to spread a hole or an extra electron too widely, which makes such ions too stable. An anion counts only if it holds its electron, in ωB97M-V and at its own structure, since the energy of one that doesn't depends on the basis.", "CCSD(T)": "On BHandHLYP's determinant of the same state, in x2c-QZVPPall with diffuse s to f functions (on H, x2c-TZVPPall with diffuse s and p). The empty orbitals are cut to the natural ones with fillings over about 10⁻⁴, and MP2 adds the rest. The valence is correlated, with the outer core of groups 1 to 12 and the filled d shell of groups 13 and 14. It isn't extrapolated to a complete basis.", "shared_terms": "Every method's value includes the same spin–orbit shift, from two-component X2C with Boettger's screening, in a split-valence basis, with 30% exact and 70% non-collinear Slater exchange, whose spin part is scaled where a transition metal's spin would otherwise change. In tests that scaling itself lowered a state by up to 0.14 eV (2% of an ionisation energy), and which states had it isn't recorded. The shift can also miss much of a degenerate level's lowering, which matters most in small radicals of heavy metals. Adiabatic values and thresholds are for 0 K, with the same unscaled zero-point energies. Vertical ones have none. An affinity is positive where the anion lies below the neutral.", "neutrals_whose_search_was_refined_in_PBE0-D3(BJ)_in_dft": ["V(iPr)Cl3", "VCl3", "iPr"]}, "checks_against_measurements": ["On 24 measured vertical ionisation energies of transition metals' compounds (d⁰ and d¹⁰ halides and oxides, metallocenes and two carbonyls), ωB97M-V is off by a mean of 0.22 eV (2.3%), which passes the limit of 5% that was set beforehand, as do its trends. It had no case like this one, so this counts as unchecked.", "On 23 measured adiabatic ionisation energies of transition metals' compounds (small oxides, carbonyls, Cp compounds and three monofluorides), ωB97M-V is off by a mean of 0.22 eV (2.9%), which passes the limit of 5% that was set beforehand, as do its trends. It had no case like this one, so this counts as unchecked.", "On 36 measured adiabatic electron affinities of transition metals' compounds (mostly oxides and carbonyls, with only two halides), ωB97M-V is off by a mean of 0.20 eV (9.8%), which passes the limit of 12% that was set beforehand, as do its trends. It had no case like this one, so this counts as unchecked.", "On 14 measured vertical detachment energies (two thirds of them of metal halides' closed-shell anions), ωB97M-V is off by a mean of 0.13 eV (2.7%), but that is too few to judge. It gave no value for 1 more. Its mean signed error is -2.0%, and its largest is 0.22 eV. Its differences between related molecules are 17% off, and 5 of the 5 that are clearly not zero have the right sign. The other methods' mean errors are PBE0-D3(BJ) 11.1% on 14, r²SCAN-D4 15.0% on 14, B2GP-PLYP-D3(BJ) 5.4% on 14, CCSD(T) 1.2% on 14.", "On 16 measured thresholds of dissociative ionisation (of halomethanes, three hydrides and three carbonyls), ωB97M-V is off by a mean of 0.25 eV (2.1%), which passes the limit of 3% that was set beforehand, as do its trends. It had no case like this one, so this counts as unchecked.", "Vertical affinities and the other thresholds have no check of their own."], "check_of_the_search": "120 of these molecules, of up to 25 atoms, were drawn at random and calculated again from other starts, with twice the search. Of 63 main-group ones, 59 kept their ionisation energies and adiabatic affinity within 0.05 eV (about 0.5% of an ionisation energy), and in 1 a value changed by over 0.2 eV or only one search found the ion. Of 57 with a transition metal, 54 kept their ionisation energies and adiabatic affinity within 0.05 eV (about 0.5% of an ionisation energy), and in none a value changed by over 0.2 eV or only one search found the ion.", "check_in_a_second_code": "Psi4 1.11 repeated ωB97M-V's single points for 56 small molecules drawn at random, from its own first guess and with no search for the electronic state. Of 99 adiabatic ionisation energies and affinities, 88 agree within 0.02 eV (about 0.2% of an ionisation energy, or 1% of an affinity), and 9 differ by over 0.1 eV. In 8 of those Psi4's total energies are the higher, as they would be if it stopped in a higher state. The median difference is 0.3 meV. ", "doubts": ["Some of these results are doubtful; see the notes after them."], "ionisation": {"vertical_ionisation_energy": {"eV": {"ωB97M-V": 8.81, "PBE0-D3(BJ)": 8.61, "r²SCAN-D4": 8.12, "B2GP-PLYP-D3(BJ)": 7.83, "CCSD(T)": 8.34}, "agreement": "They agree on its sign, and span 0.98 eV (11% of ωB97M-V's).", "of_which_eV": {"spin–orbit": 0.0}}, "adiabatic_ionisation_energy": {"the_ion_is": "rearranged", "eV": {"ωB97M-V": 8.12, "PBE0-D3(BJ)": 8.19, "r²SCAN-D4": 8.53, "B2GP-PLYP-D3(BJ)": 8.16, "CCSD(T)": 8.52}, "agreement": "They agree on its sign, and span 0.41 eV (5% of ωB97M-V's).", "of_which_eV": {"zero-point": 0.05, "spin–orbit": 0.0}}, "the_ion's_relaxation_from_the_neutral's_structure_in_ωB97M-V_eV": -0.75, "the_orbital_that_is_emptied_in_ωB97M-V": {"percent_on": {"V 3d": 77, "Cl 3p": 19}, "rms_radius_Å": 1.3, "without_that_electron_it_is_a": "singlet"}, "notes": ["V(iPr)Cl3⁺ has 1 new C–Cl contact at a bonding distance (1.87 Å).", "A spectrum is unlikely to show the adiabatic value, since that form is so unlike the neutral, and a barrier may lie between them.", "In the search's def2-SVP, the lowest form with the neutral's bonds is a singlet 0.8 eV higher, which may not be a minimum."]}, "attachment": {"vertical_electron_affinity": {"eV": {"ωB97M-V": 2.82, "PBE0-D3(BJ)": 2.65, "r²SCAN-D4": 2.34, "B2GP-PLYP-D3(BJ)": 2.83, "CCSD(T)": 2.61}, "agreement": "They agree on its sign, and span 0.49 eV (17% of ωB97M-V's).", "of_which_eV": {"spin–orbit": 0.0}}, "adiabatic_electron_affinity": {"eV": {"ωB97M-V": 3.38, "PBE0-D3(BJ)": 3.15, "r²SCAN-D4": 2.83, "B2GP-PLYP-D3(BJ)": 3.34, "CCSD(T)": 3.08}, "agreement": "They agree on its sign, and span 0.55 eV (16% of ωB97M-V's).", "of_which_eV": {"zero-point": 0.03, "spin–orbit": 0.0}}, "anion's_vertical_detachment_energy": {"eV": {"ωB97M-V": 3.81, "PBE0-D3(BJ)": 3.57, "r²SCAN-D4": 3.19, "B2GP-PLYP-D3(BJ)": 3.95, "CCSD(T)": 3.58}, "agreement": "They agree on its sign, and span 0.76 eV (20% of ωB97M-V's).", "of_which_eV": {"spin–orbit": 0.0}}, "the_ion's_relaxation_from_the_neutral's_structure_in_ωB97M-V_eV": -0.53, "the_extra_electron's_orbital_in_the_relaxed_anion_in_ωB97M-V": {"percent_on": {"V 3d": 81, "Cl 3p": 15}, "rms_radius_Å": 1.3, "without_that_electron_it_is_a": "doublet"}}, "breaking": {"a_threshold_is": "The least energy that an electron has to bring, for two parts at rest in their lowest forms. An ion can appear later than that, since no barrier or rate of breaking is calculated, and attachment happens only at the molecule's resonances, which aren't calculated either. A negative threshold means that the step gives out energy. To break a bond into neutrals or an ion pair, an electron usually has to excite the molecule first, which can take several eV more than the energy given. Only the breaks that are listed were calculated, and another, such as one within a ligand or the loss of H2 or HX, may need less.", "breaks": [{"parts": [{"species": "VCl3", "name": "vanadium trichloride", "spins": {"VCl3": "triplet"}, "notes": ["Its ions weren't calculated here."]}, {"species": "iPr", "name": "isopropyl radical", "spins": {"iPr": "doublet", "iPr⁺": "singlet", "iPr⁻": "singlet"}, "in_ωB97M-V_eV": {"adiabatic ionisation energy": 7.24, "adiabatic electron affinity": -0.29}}], "thresholds": [{"bond dissociation energy at 0 K": "V(iPr)Cl3 → VCl3 + iPr", "eV": {"ωB97M-V": 1.54, "PBE0-D3(BJ)": 1.57, "r²SCAN-D4": 1.77, "B2GP-PLYP-D3(BJ)": 1.54, "CCSD(T)": 1.91}, "agreement": "They agree on its sign, and span 0.37 eV (24% of ωB97M-V's).", "of_which_eV": {"zero-point": -0.13, "spin–orbit": 0.0}}, {"dissociative ionisation": "e⁻ + V(iPr)Cl3 → VCl3 + iPr⁺ + 2 e⁻", "eV": {"ωB97M-V": 8.78, "PBE0-D3(BJ)": 8.95, "r²SCAN-D4": 9.19, "B2GP-PLYP-D3(BJ)": 8.87, "CCSD(T)": 9.32}, "agreement": "They agree on its sign, and span 0.54 eV (6% of ωB97M-V's).", "of_which_eV": {"zero-point": -0.12, "spin–orbit": 0.0}, "dissociation_energy_of_V(iPr)Cl3⁺_into_these_in_ωB97M-V_eV": 0.66}, {"dissociative attachment": "e⁻ + V(iPr)Cl3 → VCl3 + iPr⁻", "eV": {"ωB97M-V": 1.83, "PBE0-D3(BJ)": 1.98, "r²SCAN-D4": 2.19, "B2GP-PLYP-D3(BJ)": 1.88, "CCSD(T)": 2.14}, "agreement": "They agree on its sign, and span 0.36 eV (20% of ωB97M-V's).", "of_which_eV": {"zero-point": -0.18, "spin–orbit": 0.0}, "dissociation_energy_of_V(iPr)Cl3⁻_into_these_in_ωB97M-V_eV": 5.21}]}, {"parts": [{"species": "V(iPr)Cl2", "name": "dichloro(isopropyl)vanadium", "spins": {"V(iPr)Cl2": "triplet", "V(iPr)Cl2⁺": "doublet", "V(iPr)Cl2⁻": "quartet"}, "in_ωB97M-V_eV": {"adiabatic ionisation energy": 8.15, "adiabatic electron affinity, to V(iPr)Cl2⁻ (rearranged)": 2.05}, "notes": ["V(iPr)Cl2 has 1 further V–C contact at a bonding distance (2.35 Å) and 1 further V–H contact at a bonding distance (1.95 Å).", "V(iPr)Cl2⁻ has 1 stretched or broken V–H bond (3.16 Å)."]}, {"species": "Cl", "name": "chlorine atom", "spins": {"Cl": "doublet", "Cl⁺": "triplet", "Cl⁻": "singlet"}, "in_ωB97M-V_eV": {"adiabatic ionisation energy": 12.99, "adiabatic electron affinity": 3.59}}], "thresholds": [{"bond dissociation energy at 0 K": "V(iPr)Cl3 → V(iPr)Cl2 + Cl", "eV": {"ωB97M-V": 3.25, "PBE0-D3(BJ)": 3.39, "r²SCAN-D4": 3.74, "B2GP-PLYP-D3(BJ)": 3.31, "CCSD(T)": 3.56}, "agreement": "They agree on its sign, and span 0.49 eV (15% of ωB97M-V's).", "of_which_eV": {"zero-point": -0.05, "spin–orbit": -0.04}}, {"dissociative ionisation": "e⁻ + V(iPr)Cl3 → V(iPr)Cl2⁺ + Cl + 2 e⁻", "eV": {"ωB97M-V": 11.4, "PBE0-D3(BJ)": 11.34, "r²SCAN-D4": 11.39, "B2GP-PLYP-D3(BJ)": 11.38, "CCSD(T)": 11.39}, "agreement": "They agree on its sign, and span 0.06 eV (1% of ωB97M-V's).", "of_which_eV": {"zero-point": -0.05, "spin–orbit": -0.04}, "dissociation_energy_of_V(iPr)Cl3⁺_into_these_in_ωB97M-V_eV": 3.28}, {"dissociative ionisation": "e⁻ + V(iPr)Cl3 → V(iPr)Cl2 + Cl⁺ + 2 e⁻", "eV": {"ωB97M-V": 16.23, "PBE0-D3(BJ)": 16.36, "r²SCAN-D4": 16.77, "B2GP-PLYP-D3(BJ)": 16.2, "CCSD(T)": 16.46}, "agreement": "They agree on its sign, and span 0.57 eV (4% of ωB97M-V's).", "of_which_eV": {"zero-point": -0.05, "spin–orbit": -0.01}, "dissociation_energy_of_V(iPr)Cl3⁺_into_these_in_ωB97M-V_eV": 8.11}, {"dissociative attachment": "e⁻ + V(iPr)Cl3 → V(iPr)Cl2⁻ (rearranged) + Cl", "eV": {"ωB97M-V": 1.2, "PBE0-D3(BJ)": 1.45, "r²SCAN-D4": 1.98, "B2GP-PLYP-D3(BJ)": 1.34, "CCSD(T)": 1.66}, "agreement": "They agree on its sign, and span 0.78 eV (65% of ωB97M-V's).", "of_which_eV": {"zero-point": -0.1, "spin–orbit": -0.04}, "dissociation_energy_of_V(iPr)Cl3⁻_into_these_in_ωB97M-V_eV": 4.58}, {"dissociative attachment": "e⁻ + V(iPr)Cl3 → V(iPr)Cl2 + Cl⁻", "eV": {"ωB97M-V": -0.34, "PBE0-D3(BJ)": -0.13, "r²SCAN-D4": 0.17, "B2GP-PLYP-D3(BJ)": -0.2, "CCSD(T)": 0.04}, "agreement": "They disagree on its sign, and span 0.51 eV (150% of ωB97M-V's).", "of_which_eV": {"zero-point": -0.05, "spin–orbit": 0.0}, "dissociation_energy_of_V(iPr)Cl3⁻_into_these_in_ωB97M-V_eV": 3.04}, {"ion pair": "e⁻ + V(iPr)Cl3 → V(iPr)Cl2⁺ + Cl⁻ + e⁻", "eV": {"ωB97M-V": 7.81, "PBE0-D3(BJ)": 7.82, "r²SCAN-D4": 7.82, "B2GP-PLYP-D3(BJ)": 7.88, "CCSD(T)": 7.87}, "agreement": "They agree on its sign, and span 0.07 eV (1% of ωB97M-V's).", "of_which_eV": {"zero-point": -0.05, "spin–orbit": 0.0}}]}], "notes": ["Some or all of the channels that give an ion of VCl3 are missing here, and they may need much less than those given."]}, "structures": [{"species": "V(iPr)Cl3", "spin": "doublet", "⟨S²⟩_in_ωB97M-V": 0.77, "in_ωB97X-D3(BJ)": {"parts": [{"part": "V", "count": 1, "Hirshfeld_charge_e": 0.35, "Hirshfeld_spin": 1.0}, {"part": "iPr", "count": 1, "distances_Å": {"V–C": 1.963}, "Hirshfeld_charge_e": 0.07, "Hirshfeld_spin": -0.07}, {"part": "Cl", "count": 2, "distances_Å": {"V–Cl": 2.154}, "Hirshfeld_charge_e": -0.15, "Hirshfeld_spin": 0.03}, {"part": "Cl", "count": 1, "distances_Å": {"V–Cl": 2.138}, "Hirshfeld_charge_e": -0.12, "Hirshfeld_spin": 0.01}], "angles_degrees": {"C–V–Cl": [99, 107], "Cl–V–Cl": [110, 116]}, "zero_point_energy_eV": 2.642, "atoms_Å": "V 0.000 0.000 0.000; C 1.798 0.926 -2.111; C 0.947 -0.265 -1.698; C 1.637 -1.616 -1.809; H 2.720 0.965 -1.510; H 2.090 0.832 -3.171; H 1.267 1.882 -1.992; H -0.033 -0.266 -2.235; H 2.551 -1.631 -1.196; H 1.931 -1.803 -2.857; H 0.990 -2.444 -1.487; Cl -1.329 -1.675 0.259; Cl -1.122 1.831 -0.170; Cl 1.688 0.060 1.310"}}, {"species": "V(iPr)Cl3⁺", "spin": "triplet", "⟨S²⟩_in_ωB97M-V": 2.02, "spins_relaxed": ["singlet", "triplet"], "starts_relaxed": {"by the learned potential": 40, "by DFT": 5}, "in_ωB97X-D3(BJ)": {"parts": [{"part": "V", "count": 1, "Hirshfeld_charge_e": 0.45, "Hirshfeld_spin": 1.85}, {"part": "iPr", "count": 1, "distances_Å": {"V–C": 2.984}, "Hirshfeld_charge_e": 0.51, "Hirshfeld_spin": 0.05}, {"part": "Cl", "count": 2, "distances_Å": {"V–Cl": 2.123}, "Hirshfeld_charge_e": -0.07, "Hirshfeld_spin": 0.04}, {"part": "Cl", "count": 1, "distances_Å": {"V–Cl": 2.344}, "Hirshfeld_charge_e": 0.18, "Hirshfeld_spin": 0.01}], "angles_degrees": {"C–V–Cl": [39, 117, 121], "Cl–V–Cl": [118, 119]}, "zero_point_energy_eV": 2.696, "atoms_Å": "V 0.000 0.000 0.000; C 0.925 -0.270 -2.236; C 1.745 -1.506 -1.895; C 3.242 -1.336 -2.010; H 1.266 0.632 -1.674; H 1.081 0.025 -3.285; H -0.173 -0.444 -2.180; H 1.376 -2.387 -2.437; H 3.600 -0.485 -1.412; H 3.485 -1.149 -3.069; H 3.771 -2.247 -1.697; Cl -2.113 -0.193 -0.056; Cl 0.838 1.721 0.920; Cl 1.326 -1.928 -0.126"}}, {"species": "V(iPr)Cl3⁻", "spin": "triplet", "⟨S²⟩_in_ωB97M-V": 2.02, "spins_relaxed": ["singlet", "triplet"], "starts_relaxed": {"by the learned potential": 24, "by DFT": 3}, "in_ωB97X-D3(BJ)": {"parts": [{"part": "V", "count": 1, "Hirshfeld_charge_e": 0.25, "Hirshfeld_spin": 1.87}, {"part": "iPr", "count": 1, "distances_Å": {"V–C": 2.042}, "Hirshfeld_charge_e": -0.27, "Hirshfeld_spin": -0.02}, {"part": "Cl", "count": 3, "distances_Å": {"V–Cl": 2.268}, "Hirshfeld_charge_e": -0.33, "Hirshfeld_spin": 0.05}], "angles_degrees": {"C–V–Cl": [106], "Cl–V–Cl": [112, 113]}, "zero_point_energy_eV": 2.61, "atoms_Å": "V 0.000 0.000 0.000; C 1.153 0.912 -2.556; C 0.333 -0.253 -1.998; C 0.987 -1.609 -2.275; H 2.151 0.952 -2.084; H 1.312 0.817 -3.650; H 0.663 1.881 -2.370; H -0.686 -0.234 -2.436; H 1.973 -1.679 -1.783; H 1.150 -1.772 -3.361; H 0.371 -2.442 -1.899; Cl -1.270 -1.761 0.657; Cl -1.111 1.968 0.197; Cl 2.050 0.030 0.971"}}], "notes_on_the_results": {"doubts": ["ωB97M-V is 0.54 eV from CCSD(T) for e⁻ + V(iPr)Cl3 → VCl3 + iPr⁺ + 2 e⁻ (and over 0.35 eV for the adiabatic ionisation energy, the vertical ionisation energy and 3 more thresholds), so the main value is unsure.", "CCSD(T) is unsure, since its triples move it by 0.90 eV for e⁻ + V(iPr)Cl3 → V(iPr)Cl2⁻ (rearranged) + Cl (and over 0.6 eV for the vertical ionisation energy and 2 more thresholds).", "In the reference determinant of B2GP-PLYP-D3(BJ), V(iPr)Cl3 is a mixture of spins (⟨S²⟩ is 1.06, against 0.75 for a pure doublet), which makes B2GP-PLYP-D3(BJ) less sure.", "In the reference determinant of B2GP-PLYP-D3(BJ), V(iPr)Cl2⁺ is a mixture of spins (⟨S²⟩ is 1.08, against 0.75 for a pure doublet), which makes B2GP-PLYP-D3(BJ) less sure.", "In the reference determinant of CCSD(T), V(iPr)Cl3 at the anion's structure is a mixture of spins (⟨S²⟩ is 0.99, against 0.75 for a pure doublet), which makes CCSD(T) and B2GP-PLYP-D3(BJ) less sure.", "In r²SCAN-D4, B2GP-PLYP-D3(BJ) and CCSD(T) the adiabatic ionisation energy is above the vertical one, by up to 0.36 eV in electronic energy, which a method's own lowest structures and states couldn't give. These are single points on ωB97X-D3(BJ)'s, so at least one of the two values is poor there."]}, "run_times": ["ωB97X-D3(BJ) relaxations of a neutral species, with its vibrations, and its single points in four functionals and with spin–orbit coupling, and its ions at that structure, its Hartree–Fock orbitals and its dipole in small fields, in PySCF, 2 runs (13 to 14 atoms): 2,063 to 2,125 s each on 8 vCPUs (AMD EPYC).", "CCSD(T) in a quadruple-zeta basis, in PySCF, 6 runs (14 atoms): 1,343 to 13,049 s each on 32 vCPUs (AMD EPYC, Intel Xeon).", "search over the ions' shapes, conformers and spins, with the learned potential OrbMol-v2, 3 runs (10 to 14 atoms): 55 to 85 s each on 4 vCPUs (AMD EPYC).", "ωB97X-D3(BJ) relaxations of a cation, with its vibrations, and its single points in four functionals and with spin–orbit coupling, in PySCF, 2 runs (13 to 14 atoms): 915 to 1,444 s each on 8 vCPUs (AMD EPYC, Intel Xeon).", "ωB97X-D3(BJ) relaxations of an anion, with its vibrations, and its single points in four functionals and with spin–orbit coupling, in PySCF, 2 runs (13 to 14 atoms): 989 to 2,675 s each on 8 vCPUs (AMD EPYC).", "ωB97X-D3(BJ) relaxations of a neutral species, with its vibrations, and its single points in four functionals and with spin–orbit coupling, in PySCF (4 atoms): 409 s on 4 vCPUs (Intel Xeon).", "CCSD(T) in a quadruple-zeta basis, in PySCF, 7 runs (4 to 13 atoms): 514 to 8,257 s each on 16 vCPUs (AMD EPYC).", "ωB97X-D3(BJ) relaxations of a neutral species, with its vibrations, and its single points in four functionals and with spin–orbit coupling, and its ions at that structure, its Hartree–Fock orbitals and its dipole in small fields, in PySCF, 2 runs (1 to 10 atoms): 20 to 272 s each on 4 vCPUs (AMD EPYC).", "CCSD(T) in a quadruple-zeta basis, in PySCF, 6 runs (1 to 10 atoms): 6 to 134 s each on 4 vCPUs (AMD EPYC).", "ωB97X-D3(BJ) relaxations of a cation, with its vibrations, and its single points in four functionals and with spin–orbit coupling, in PySCF, 2 runs (1 to 10 atoms): 14 to 163 s each on 4 vCPUs (AMD EPYC).", "ωB97X-D3(BJ) relaxations of an anion, with its vibrations, and its single points in four functionals and with spin–orbit coupling, in PySCF, 2 runs (1 to 10 atoms): 13 to 250 s each on 4 vCPUs (AMD EPYC).", "search over shapes, conformers and spins, with the learned potential OrbMol-v2 (13 atoms): 35 s on 4 vCPUs (AMD EPYC)."]}